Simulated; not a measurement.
{"formula": "BaPtRuO6", "space_group": "P312", "property": "band gap", "method": {"name": "HSE06, without phonons or spin–orbit coupling", "program": "dft", "known_error": "In our tests HSE06 and r²SCAN disagreed on which magnets are half-metals, as on Co₂MnSi and Co₂FeSi, and we have no test of one spin's gap against measurement."}, "notes": ["HSE06 exaggerates a metal's splitting of the spins, and can make a half-metal of one that really has no such gap, or no moments.", "The calculation keeps the crystal's symmetry, so it could miss a gap that needs orbitals or charges to order, or atoms to pair.", "Spin–orbit coupling, which is left out, can open a gap in a partly filled 4d or 5d shell.", "The remaining notes are on the crystal's structure and ground state.", "Without a U, r²SCAN can turn an insulating oxide or halide with moments into a metal.", "The magnetic orders were compared without spin–orbit coupling, which is strong on Ru, and can change which is lowest.", "r²SCAN can give a metal moments that are too large, or that the real one lacks, and can choose the wrong order."], "caution": "The crystal's structure or ground state is in some doubt; see the notes after the results.", "values": {"band_gap_eV": 0.0, "gap_of_one_spin_eV": 1.93}, "structure": {"cell": {"a": 5.267, "c": 5.653}, "sites": [["Ba", "1a", 0, 0, 0], ["Pt", "1d", "1/3", "2/3", 0.5], ["Ru", "1f", "2/3", "1/3", 0.5], ["O", "6l", 0.3861, 0.0072, 0.3111]], "relaxed_in": "r²SCAN", "starting_structure": "a calculated one from the Alexandria database"}, "ground_state": {"method": "r²SCAN", "program": "dft", "energy_above_hull_meV_per_atom": 30, "band_gap_eV": 0.0, "band_gap_with_spin_orbit_eV": 0.0, "magnetic_order": "ferromagnetic"}, "notes_on_the_results": {"notes": ["It is a half-metal in HSE06: the minority spin has a gap of 1.93 eV, with the Fermi level about 0.4 eV above the gap's lower edge.", "In r²SCAN it is a half-metal too.", "The remaining notes are on the crystal's structure and ground state.", "The Ru ions lie on a symmetry axis and, by a rough count from the net moment, may have their d level partly filled. Uniform strains that split it led to no clearly lower state, but no run started from a Jahn–Teller distortion that alternates from ion to ion. So r²SCAN could have missed a gap that needs such a distortion, or an order of the orbitals or charges."]}, "run_times": {"this_property": ["HSE06 single point with band energies, 2 runs (9 atoms, 5×5×5 k-mesh, bands at 8 k-points, spin-polarised): 2.5 to 4.0 min each on 16 vCPUs (AMD EPYC).", "PBEsol+U single point, 6 runs (9 atoms, 3×3×3 k-mesh, spin-polarised): 7 to 11 s each on 4 vCPUs (AMD EPYC), summing to 53 s.", "PBEsol+U search for the lowest filling of the orbitals (9 atoms, 3×3×3 k-mesh, spin-polarised, light settings): 36 s on 4 vCPUs (AMD EPYC).", "Together these used 1.8 vCPU-hours."]}}